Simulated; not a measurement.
{"formula": "Hf3N4", "space_group": "C2/m", "property": "point defect", "of": {"defect": "Al on Hf's site", "site": ["Hf", "4i", 0.2272, 0, 0.7262]}, "method": {"name": "r²SCAN supercell at one k-point, searched from several starting structures in PBEsol, corrected for its size, and set against HSE06's band edges", "program": "VASP 6.6.1, with our DFT code for the band edges and the permittivity, and pydefect 0.10.1 for the correction", "known_error": "Twenty-four acceptors' levels were 0.26 eV from measured ones on average, and mostly too deep; formation energies were 0.5 eV off for Schottky and Frenkel pairs, nearly all in halides, and a like calculation of neutral oxygen vacancies was 0.8 eV off."}, "notes": ["N₂ is taken as no richer than at 1000 K and 1 bar, and all else is at 0 K.", "This Al has no valence electron left to give once the defect's charge is −1, so at +3 the further holes are on the host's atoms. Only the nearest neighbours are listed, so longer bonds may be left out.", "The remaining notes are on the crystal's structure and ground state.", "The gap in r²SCAN is typically 20 to 30% too narrow, by our tests."], "values": {"host_band_gap_eV": 1.89, "stable_charges": [3, -1], "transition_levels": [{"charges": "+3/-1", "above_valence_band_eV": 0.58, "below_conduction_band_eV": 1.31}], "formation_energy_with_fermi_level_at_valence_band_top_eV": {"+3": 1.56, "+2": 2.49, "+1": 3.37, "-1": 3.88}, "formation_energy_with_fermi_level_in_mid_gap_eV": 2.94, "growth_for_these_energies": {"favours_the_defect": "most", "chemical_potentials_from_elements_at_0_K_eV": {"Al": -2.23, "Hf": -3.0}, "in_equilibrium_with": ["N₂ gas at 1000 K and 1 bar", "solid AlN from the Materials Project"]}}, "structure": {"cell": {"a": 10.579, "b": 3.201, "c": 5.631, "beta": 105.48}, "sites": [["Hf", "2a", 0, 0, 0], ["Hf", "4i", 0.2272, 0, 0.7262], ["N", "4i", 0.1547, 0, 0.3401], ["N", "4i", 0.3799, 0, 0.1098]], "relaxed_in": "r²SCAN", "starting_structure": "a calculated one from the Open Quantum Materials Database"}, "ground_state": {"method": "r²SCAN", "program": "our DFT code", "energy_above_hull_meV_per_atom": 0, "magnetic_order": "none"}, "notes_on_the_results": {"notes": ["Charges from +3 to −1 were calculated, in a supercell of 63 atoms whose images lie 9.6 Å apart. There, at one mean-value k-point, away from Γ, VASP relaxed 17 defect structures with PBEsol, and then, with r²SCAN, the best at each charge that the defect held. A relaxation stops, often at its first step in the second functional, once it is predicted to gain under 4 meV more in the first or 8 meV in the second, and that gain is counted. One that runs out of steps may have up to 50 meV left. The size correction (after Kumagai and Oba) uses a static permittivity of 31 to 64 by axis. Of two sites it is on the one that is lowest at a charge of −1, by 0.00 eV in PBEsol. Its other charges were started only there, and on another site its levels may differ.", "Aligned by the mean electrostatic potential, HSE06's valence-band top lies 0.43 eV below r²SCAN's, and its conduction-band bottom 0.12 eV above r²SCAN's, whose gap is 1.33 eV with the supercell's settings. These values leave out spin–orbit coupling, which hardly changes the ground state's gap. Unless it is said below, a deep level stays put while those edges move, so its depth changes by that edge's shift.", "The level (+3/−1) takes more than one electron at once (negative U), and there the charge +2 lies 0.34 eV higher, +1 lies 0.65 eV higher and 0 lies 0.57 eV higher by a hydrogen-like estimate.", "At a charge of −1, it has 6 N at 1.96 to 2.46 Å, where Hf had 6 N at 2.10 to 2.33 Å. At a charge of +3, it has 6 N at 1.83 to 2.29 Å, where Hf had 6 N at 2.10 to 2.33 Å, and lies 0.6 Å off the site, and one N atom has moved 1.5 Å towards the defect's site, and two N have formed a bond of 1.54 Å.", "At a charge of +1 it or the atoms near it can rearrange, but the best such structure that was found misses being stable by 0.65 eV where it comes nearest: it has 5 N at 1.91 to 2.03 Å, where Hf had 6 N at 2.10 to 2.33 Å (of which 1 N is now 2.60 Å away), and lies 0.4 Å off the site, and two N have formed a bond of 1.65 Å."]}, "run_times": {"this_property": ["Our DFT code, r²SCAN single point (7 atoms, 108 k-points): 7 s on 4 vCPUs (Intel Xeon).", "Our DFT code, HSE06 single point with band energies (7 atoms, 196 k-points, bands at 4 k-points): 2.3 min on 16 vCPUs (Intel Xeon).", "Our DFT code, r²SCAN single point with band energies (7 atoms, 225 k-points, bands at 4 k-points): 10 s on 4 vCPUs (Intel Xeon).", "Our DFT code, r²SCAN DFPT Γ-point phonons, permittivity and Born charges with their ground state (7 atoms, 240 k-points, further k-points of its own for the field's response): 59 s on 16 vCPUs (AMD EPYC).", "pydefect, finite-size charge corrections, 20 runs: 2 to 4 s each on 4 vCPUs, summing to 63 s.", "Its runs, timed or not, include those on the perfect crystal, and any on an element, but not those behind its hull of competing phases."]}}